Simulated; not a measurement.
{"formula": "AgFe2S3", "space_group": "P2_1/c", "property": "band gap", "method": {"name": "HSE06, without phonons or spin–orbit coupling", "program": "dft", "known_error": "In our tests on 44 magnetic insulators of 3d metals, HSE06 missed the measured gap, mostly an edge of absorption, by 0.7 eV on average, and was usually too wide."}, "notes": ["HSE06 can open a false gap in a magnetic chalcogenide, pnictide or intermetallic compound of V, Cr, Fe, Co or Ni that is really a metal, or make a real gap far too wide: in one of our tests three times the measured one.", "Coordinates of k are in the reciprocal axes of the conventional cell.", "The remaining notes are on the crystal's structure and ground state.", "r²SCAN's large moments can open a gap in a chalcogenide or pnictide of Fe, Co or Ni that is really a metal, as FeSe is, though a real gap may also be over twice as wide.", "r²SCAN can choose the wrong magnetic order, or give one to a crystal that really has none."], "structure": {"cell": {"a": 6.657, "b": 6.54, "c": 13.226, "beta": 120.6}, "sites": [["Ag", "4e", 0.1616, 0.114, 0.3299], ["Fe", "4e", 0.1771, 0.6233, 0.5045], ["Fe", "4e", 0.5037, 0.6286, 0.3326], ["S", "4e", 0.1543, 0.2275, 0.0047], ["S", "4e", 0.206, 0.7336, 0.3521], ["S", "4e", 0.4963, 0.7213, 0.6768]], "relaxed_in": "r²SCAN", "starting_structure": "a measured one from the Crystallography Open Database"}, "values": {"band_gap_eV": 2.17, "gap_type": "indirect", "valence_top_at": "zone-boundary point k = (0.5, 0, −1)", "conduction_bottom_at": "zone-boundary point k = (0.5, 0.5, −1)", "least_direct_gap_eV": 2.24, "least_direct_gap_at": "zone-boundary point k = (0.5, 0, −1)"}, "ground_state": {"method": "r²SCAN", "program": "dft", "energy_above_hull_meV_per_atom": 0, "band_gap_eV": 0.95, "magnetic_order": "antiferromagnetic"}, "run_times": {"this_property": ["HSE06 single point with band energies (24 atoms, 18 k-points, bands at 8 k-points, spin-polarised): 5.0 min on 16 vCPUs (AMD EPYC)."]}}